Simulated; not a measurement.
{"formula": "ZrSn2Br8", "space_group": "C2/m", "property": "effective masses", "method": {"name": "r²SCAN+rVV10 without spin–orbit coupling or phonons, as the bare bands' conductivity masses, averaged over each edge's carriers at 300 K", "program": "The DFT code and BoltzTraP2 26.3.1", "known_error": "In our tests against HSE06 with spin–orbit coupling, r²SCAN's mean masses were 8% off for the electrons of 12 semiconductors and 13% off for the holes of nine, which were mostly too light."}, "notes": ["A carrier's mass is the harmonic mean over directions.", "The distance to the next band is the least at one k-point, among the states within 0.1 eV of the edge.", "Spin–orbit coupling on its heavy atoms can change the masses markedly.", "Coordinates of k are in the reciprocal axes of the conventional cell.", "The remaining notes are on the crystal's structure and ground state.", "The gap of a halide in r²SCAN+rVV10 is typically 25 to 35% too narrow, by our tests."], "caution": "Some of these results are doubtful; see the notes after them.", "structure": {"cell": {"a": 12.114, "b": 9.335, "c": 6.71, "beta": 109.65}, "sites": [["Zr", "2a", 0, 0, 0], ["Sn", "4i", 0.3295, 0, 0.5179], ["Br", "4i", 0.1195, 0, 0.75], ["Br", "4i", 0.4228, 0, 0.2066], ["Br", "8j", 0.1462, 0.1979, 0.2334]], "relaxed_in": "r²SCAN+rVV10", "starting_structure": "a calculated one from the Alexandria database"}, "values": {"electron_mass_mₑ": 1.1, "electron_masses_by_direction_mₑ": {"at 23° from [101]": 0.44, "along b": 3.7, "at 11° from [10−1]": 4.1}, "electron_density_of_states_mass_mₑ": 1.8, "effective_density_of_conduction_states_at_300_K_per_cm3": 6.1e+19, "conduction_bottom_at": "zone-boundary point k = (1, 0, −0.5)", "distance_to_the_next_conduction_band_eV": 0.35, "hole_mass_mₑ": 2.1, "hole_masses_by_direction_mₑ": {"at 19° from [101]": 1.4, "at 15° from [10−1]": 2.4, "along b": 3.3}, "hole_density_of_states_mass_mₑ": 5.5, "effective_density_of_valence_states_at_300_K_per_cm3": 3.3e+20, "valence_top_at": "Γ", "distance_to_the_next_valence_band_eV": 0.11}, "ground_state": {"method": "r²SCAN+rVV10", "program": "dft", "energy_above_hull_meV_per_atom": 45, "magnetic_order": "none"}, "notes_on_the_results": {"notes": ["HSE06 puts the valence top near k = (0.41, 0.47, −0.43), so the holes' masses may differ from these."]}, "run_times": {"this_property": ["r²SCAN+rVV10 single point with band energies, 6 runs (11 atoms, 30 k-points): from 7 s (bands at 46 k-points) to 24 s (bands at 320 k-points) on 16 vCPUs (Intel Xeon), summing to 97 s.", "BoltzTraP2, band interpolation and Boltzmann transport (11 atoms, 5 bands, 740 irreducible k-points): 35 s on 4 vCPUs (AMD EPYC).", "Together these used 28 vCPU-minutes."]}}